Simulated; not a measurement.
{"formula": "SrSnTeO6", "space_group": "P312", "property": "point defect", "of": {"defect": "F on O's site"}, "method": {"name": "HSE06 supercell at one k-point, with the atoms held where r²SCAN left them after a search in PBEsol, and corrected for its size", "program": "VASP 6.6.1, with our DFT code for the band gap and the permittivities, and pydefect 0.10.1 for the correction", "known_error": "Twenty donors' levels were 0.13 eV from measured ones on average, but the eight deeper than 0.1 eV were 0.3 off and the worst 1.2."}, "notes": ["Charges from +1 to −1 were calculated, in a supercell of 72 atoms whose images lie 10.6 Å apart. There, at one mean-value k-point, away from Γ, VASP relaxed eleven defect structures with PBEsol, and then, with r²SCAN, the best at each charge that the defect held. A relaxation stops, often at its first step in the second functional, once it is predicted to gain under 4 meV more in the first or 8 meV in the second, and that gain is counted. One that runs out of steps may have up to 50 meV left. The size correction (after Kumagai and Oba) uses a static permittivity of 7.1 to 9.5 by axis.", "VASP then ran HSE06 on three of the defect's structures and on the perfect cell, with the atoms held. Those are the states that were stable in r²SCAN or might become so, and the hybrid hasn't tested any other charge. The valence-band top is the perfect cell's highest level, moved by r²SCAN's step from its k-point to the true top, and the gap of 4.6 eV is HSE06's by our DFT code. These values leave out spin–orbit coupling, which hardly changes the ground state's gap.", "Only the nearest neighbours are listed, so longer bonds may be left out.", "The remaining notes are on the crystal's structure and ground state.", "The gap in r²SCAN is typically 20 to 30% too narrow, by our tests."], "caution": "Some of these results are doubtful; see the notes after them.", "values": {"host_band_gap_eV": 4.59, "stable_charges": [1, 0, -1], "transition_levels": [{"charges": "+1/0", "above_valence_band_eV": 3.47, "below_conduction_band_eV": 1.13}, {"charges": "0/-1", "above_valence_band_eV": 3.53, "below_conduction_band_eV": 1.06}]}, "structure": {"cell": {"a": 5.319, "c": 5.368}, "sites": [["Sr", "1a", 0, 0, 0], ["Sn", "1d", "1/3", "2/3", 0.5], ["Te", "1f", "2/3", "1/3", 0.5], ["O", "6l", 0.3847, 0.0186, 0.705]], "relaxed_in": "r²SCAN", "starting_structure": "a calculated one, made by putting other elements into a structure from the Materials Project or the Crystallography Open Database and relaxing it with the learned potential PET-OMat"}, "ground_state": {"method": "r²SCAN", "program": "our DFT code", "energy_above_hull_meV_per_atom": 0, "magnetic_order": "none"}, "notes_on_the_results": {"notes": ["As the Fermi level rises through the gap, the defect's charge goes from +1 to 0, then −1. (+1/0) lies 3.47 eV above the valence-band top and 1.13 eV below the conduction-band bottom. (0/−1) lies 3.53 eV above the valence-band top and 1.06 eV below the conduction-band bottom.", "Counting from the valence-band top, the study from r²SCAN's energies, in the same gap, has (+1/0) at 3.48 eV; (0/−1) at 3.59 eV.", "At a charge of +1, it has 1 Te at 2.12 Å, 1 Sn at 2.22 Å, 1 O at 2.54 Å and 1 Sr at 2.63 Å, where O had 1 Te at 1.94 Å, 1 Sn at 2.07 Å, 1 Sr at 2.55 Å and 1 O at 2.57 Å. At a charge of 0, with one unpaired electron and 91% of the atoms' spin on one Te and four O, it has 1 Sn at 2.08 Å and 1 Sr at 2.46 Å, where O had 1 Te at 1.94 Å, 1 Sn at 2.07 Å and 1 Sr at 2.55 Å (of which 1 Te is now 2.55 Å away), and lies 0.5 Å off the site. At a charge of −1, it has 1 Sn at 2.07 Å and 1 Sr at 2.41 Å, where O had 1 Te at 1.94 Å, 1 Sn at 2.07 Å and 1 Sr at 2.55 Å (of which 1 Te is now 2.78 Å away), and lies 0.9 Å off the site.", "The charge 0 is stable by only 0.03 eV, which is within this method's error, so it may not be stable at all. HSE06 often makes so wide a gap too narrow, by a few tenths of an eV or, in the widest, by over 2 eV, so levels may lie further from one edge or both than is given, and one just inside the true gap may be missed."]}, "run_times": {"this_property": ["Our DFT code, r²SCAN single point (9 atoms, 81 k-points): 8 s on 4 vCPUs (AMD EPYC).", "Our DFT code, HSE06 single point with band energies (9 atoms, 4×4×4 k-mesh, bands at 1 k-point): 14 s on 16 vCPUs (Intel Xeon).", "Our DFT code, r²SCAN single point with band energies (9 atoms, 6×6×6 k-mesh, bands at 4 k-points): 16 s on 4 vCPUs (Intel Xeon Platinum 8259CL).", "Our DFT code, r²SCAN DFPT Γ-point phonons, permittivity and Born charges with their ground state (9 atoms, 81 k-points, further k-points of its own for the field's response): 53 s on 4 vCPUs (Intel Xeon 6975P-C).", "pydefect, finite-size charge corrections, 12 runs: 2 to 4 s each on 4 vCPUs, summing to 34 s.", "Its runs, timed or not, include those on the perfect crystal, and the semilocal search for the defect's structures."]}}